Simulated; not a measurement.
{"formula": "Cs2ZnMnF6", "space_group": "Fm-3m", "property": "magnetic ordering temperature, exchange couplings and magnons", "method": {"name": "r²SCAN+U (U = 1.7 eV on Mn) fit to collinear orders' energies, with a classical Monte Carlo", "program": "The DFT code and UppASD 6.0.2", "known_error": "On oxides and fluorides with a U it was mostly too low, and came within a quarter of the measured ordering temperature for 7 of 9 in our first test but only 1 of 11 in a second, where it gave 0.1 to 2 times the measured one, and it was far too high for a ferromagnetic iodide."}, "notes": ["The couplings are from the energies of collinear orders, with the relaxed crystal held. 10 runs were made, in cells of up to 40 atoms. The k-meshes have 16 to 36 points.", "The magnons are from linear spin-wave theory without anisotropy.", "The Curie–Weiss temperature is much rougher than an ordering temperature, and can have the wrong sign where couplings compete.", "A coupling's neighbours are the number of such pairs that an atom of its first site has, on average.", "With the same couplings, quantum spins S would have mean-field and Curie–Weiss temperatures (S + 1)/S times as large as these classical ones.", "With a U the couplings and magnons may still be too strong. Classical spins order too low, which can hide that in the temperature.", "The remaining notes are on the crystal's structure and ground state.", "In our tests on five chlorides and bromides, the gap in r²SCAN with a U was up to 1.5 eV too narrow. We have tested no fluoride, whose gap may be several eV too narrow.", "r²SCAN+U can choose the wrong magnetic order, or give one to a crystal that really has none."], "caution": "Some of these results are doubtful; see the notes after them.", "structure": {"cell": {"a": 8.544}, "sites": [["Cs", "8c", 0.25, 0.25, 0.25], ["Zn", "4a", 0, 0, 0], ["Mn", "4b", 0.5, 0.5, 0.5], ["F", "24e", 0.2449, 0, 0]], "relaxed_in": "r²SCAN+U (U = 1.7 eV on Mn)", "starting_structure": "a calculated one from the Alexandria database"}, "values": {"neel_temperature_K": 1.4, "mean_field_temperature_K": 3.7, "curie_weiss_temperature_K": -11, "model_keeps_the_order": true, "magnon_bandwidth_meV": 0.76, "fastest_magnon_speed_km_per_s": 0.49, "slowest_magnon_speed_km_per_s": 0.07, "mean_spins_with_what_they_induce_μB": {"Mn": 5.0}, "chief_couplings": [{"pair": "Mn–Mn", "distance_Å": 6.04, "neighbours": 12, "spins": "67% opposed", "J_meV": -0.23}, {"pair": "Mn–Mn", "distance_Å": 8.54, "neighbours": 6, "spins": "parallel", "J_meV": 0.0}]}, "ground_state": {"method": "r²SCAN+U", "program": "dft", "energy_above_hull_meV_per_atom": 22, "magnetic_order": "antiferromagnetic"}, "notes_on_the_results": {"notes": ["They are fitted to E = −Σ J e·e over pairs of unit vectors, so a positive J favours parallel spins. There are 2 couplings, out to 8.5 Å, which take in those of longer bonds. The fit misses the energies by 0.00 meV per spin, where those energies span 1.9 meV per spin.", "All of one atom's couplings add up to: Mn +0.96 meV. In such a sum each counts as positive where it favours this order. In the model, parallel spins lie 1.9 meV per spin above this order, with the structure held.", "In the model this order is stable against every small turn, so no spiral, canting or other order lies lower.", "Couplings that oppose this order cancel 49% of those that favour it. The Monte Carlo's figure is sensitive to errors in that share.", "The remaining notes are on the crystal's structure and ground state.", "Another structure of this formula, one built by analogy with a form of Cs₂NiMnF₆, in space group R3m, lies 22 meV per atom below the crystal."]}, "run_times": {"this_property": ["r²SCAN+U single point, 6 runs (spin-polarised): from 13 s (20 atoms, 36 k-points) to 27 s (40 atoms, 16 k-points) on 4 vCPUs (Intel Xeon), summing to 1.9 min.", "r²SCAN+U single point, 4 runs (40 atoms, 16 k-points, spin-polarised): 8 to 14 s each on 16 vCPUs, summing to 44 s.", "UppASD, classical Heisenberg Monte Carlo temperature scan with the model's ground state and spin waves (2 spins and 18 couplings per cell, supercells of some thousands of spins): 20 s on 16 vCPUs (AMD EPYC).", "Together these used 25 vCPU-minutes."]}}